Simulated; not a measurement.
{"formula": "ReO2", "space_group": "Pbcn", "property": "phonon spectrum", "method": {"name": "harmonic phonons by finite displacements in r²SCAN", "program": "The DFT code for the forces and phonopy 4.13 for the interpolation, with our own scripts for the force constants and sums", "known_error": "In our tests of r²SCAN on magnetic insulators, mostly with a U, the highest optical frequency at Γ, without any longitudinal shift, was typically 1% from the measured one and at worst 35% (17 crystals), and the entropy, which lacks the spins' part, up to 22% too low (4)."}, "notes": ["The force constants are from frozen waves at 9 distinct wavevectors, on a superlattice that is at least 13 Å across.", "The sums over the modes are given whether or not the crystal survives to each temperature, and leave out anharmonicity, thermal expansion and the spins' part.", "An instability between the calculated wavevectors could be missed, as could a weak one to a uniform strain.", "The Debye temperature is that of a Debye spectrum with the same mean frequency, and can lie far from the usual one, which rests on the sound waves.", "The dispersion's lines are in the reciprocal axes of the conventional cell, and run from Γ up to the wave that doubles the primitive cell. A point with * is interpolated, which is least sure for the lowest branches, and can make a real mode imaginary. Without the LO–TO splitting, its longitudinal modes may be too low at ζ = 0, and any interpolated point is less sure.", "Wavevectors q are in the reciprocal axes of the conventional cell.", "The values leave out spin–orbit coupling.", "The remaining notes are on the crystal's structure and ground state.", "The magnetic orders were compared without spin–orbit coupling, which is strong on Re, and can change which is lowest.", "r²SCAN can choose the wrong magnetic order, or give one to a crystal that really has none."], "caution": "Some of these results are doubtful; see the notes after them.", "values": {"has_imaginary_modes": false, "highest_frequency_cm-1": 812, "optical_frequencies_at_gamma_cm-1": [175, 191, 201, 210, 213, 228, 237, 255, 262, 298, 330, 343, 371, 375, 381, 388, 445, 480, 506, 526, 529, 535, 569, 576, 589, 650, 677, 712, 723, 745, 751, 764, 812], "frequencies_at_zone_boundary_cm-1": {"q = (1/2, 1/2, 0)": [93, 93, 137, 137, 197, 197, 220, 220, 234, 234, 256, 256, 317, 317, 352, 352, 366, 366, 420, 420, 505, 505, 515, 515, 559, 559, 590, 590, 685, 685, 700, 700, 757, 757, 786, 786], "q = (0, 1/2, 0)": [106, 106, 133, 133, 170, 170, 228, 228, 240, 240, 254, 254, 337, 337, 340, 340, 358, 358, 426, 426, 482, 482, 525, 525, 557, 557, 567, 567, 707, 707, 715, 715, 744, 744, 790, 790], "q = (1/2, 0, 0)": [133, 133, 156, 156, 177, 177, 205, 205, 235, 235, 248, 248, 316, 316, 345, 345, 372, 372, 417, 417, 501, 501, 510, 510, 557, 557, 578, 578, 722, 722, 732, 732, 735, 735, 769, 769], "q = (0, 0, 1/2)": [134, 134, 143, 143, 172, 172, 206, 206, 228, 228, 267, 267, 308, 308, 363, 363, 378, 378, 400, 400, 524, 524, 532, 532, 543, 543, 552, 552, 683, 683, 707, 707, 763, 763, 781, 781], "q = (1/2, 0, 1/2)": [151, 151, 151, 151, 184, 184, 184, 184, 242, 242, 242, 242, 335, 335, 335, 335, 394, 394, 394, 394, 516, 516, 516, 516, 546, 546, 546, 546, 710, 710, 710, 710, 767, 767, 767, 767], "q = (1/2, 1/2, 1/2)": [156, 156, 156, 156, 171, 171, 171, 171, 244, 244, 244, 244, 338, 338, 338, 338, 394, 394, 394, 394, 528, 528, 528, 528, 546, 546, 546, 546, 682, 682, 682, 682, 777, 777, 777, 777], "q = (0, 1/2, 1/2)": [158, 158, 158, 158, 182, 182, 182, 182, 244, 244, 244, 244, 344, 344, 344, 344, 385, 385, 385, 385, 522, 522, 522, 522, 539, 539, 539, 539, 723, 723, 723, 723, 753, 753, 753, 753]}, "dispersion_cm-1": {"(ζ, 0, 0)": {"ζ = 0": [0, 0, 0, 175, 191, 201, 210, 213, 228, 237, 255, 262, 298, 330, 343, 371, 375, 381, 388, 445, 480, 506, 526, 529, 535, 569, 576, 589, 650, 677, 712, 723, 745, 751, 764, 812], "ζ = 1/4*": [72, 85, 96, 177, 187, 206, 210, 217, 219, 223, 254, 262, 298, 340, 342, 353, 360, 391, 393, 438, 486, 505, 517, 523, 543, 570, 570, 586, 693, 695, 713, 728, 738, 742, 761, 805], "ζ = 1/2": [133, 133, 156, 156, 177, 177, 205, 205, 235, 235, 248, 248, 316, 316, 345, 345, 372, 372, 417, 417, 501, 501, 510, 510, 557, 557, 578, 578, 722, 722, 732, 732, 735, 735, 769, 769]}, "(0, ζ, 0)": {"ζ = 0": [0, 0, 0, 175, 191, 201, 210, 213, 228, 237, 255, 262, 298, 330, 343, 371, 375, 381, 388, 445, 480, 506, 526, 529, 535, 569, 576, 589, 650, 677, 712, 723, 745, 751, 764, 812], "ζ = 1/4*": [56, 68, 94, 160, 165, 216, 219, 220, 231, 232, 257, 260, 306, 332, 347, 355, 366, 372, 406, 440, 479, 496, 524, 528, 541, 568, 572, 579, 668, 689, 720, 737, 741, 752, 760, 808], "ζ = 1/2": [106, 106, 133, 133, 170, 170, 228, 228, 240, 240, 254, 254, 337, 337, 340, 340, 358, 358, 426, 426, 482, 482, 525, 525, 557, 557, 567, 567, 707, 707, 715, 715, 744, 744, 790, 790]}, "(0, 0, ζ)": {"ζ = 0": [0, 0, 0, 175, 191, 201, 210, 213, 228, 237, 255, 262, 298, 330, 343, 371, 375, 381, 388, 445, 480, 506, 526, 529, 535, 569, 576, 589, 650, 677, 712, 723, 745, 751, 764, 812], "ζ = 1/4*": [70, 77, 118, 179, 180, 190, 196, 200, 229, 243, 254, 265, 296, 337, 346, 370, 373, 386, 388, 427, 492, 510, 525, 539, 540, 555, 567, 575, 675, 691, 695, 700, 765, 767, 769, 792], "ζ = 1/2": [134, 134, 143, 143, 172, 172, 206, 206, 228, 228, 267, 267, 308, 308, 363, 363, 378, 378, 400, 400, 524, 524, 532, 532, 543, 543, 552, 552, 683, 683, 707, 707, 763, 763, 781, 781]}}, "density_of_states": {"bin_width_cm-1": 50, "percent_of_modes": [0, 2, 6, 11, 11, 5, 8, 10, 4, 2, 13, 7, 0, 5, 9, 8, 0]}, "mean_frequency_cm-1": 427, "mean_frequency_by_element_cm-1": {"Re": 216, "O": 532}, "debye_temperature_of_the_mean_frequency_K": 818, "widest_gap_cm-1": 60, "branch_groups": [{"branches": 12, "range_cm-1": [0, 267], "kinetic_energy_percent": {"Re": 90, "O": 10}}, {"branches": 8, "range_cm-1": [296, 445], "kinetic_energy_percent": {"O": 90, "Re": 10}}, {"branches": 8, "range_cm-1": [479, 590], "kinetic_energy_percent": {"O": 97}}, {"branches": 8, "range_cm-1": [650, 812], "kinetic_energy_percent": {"O": 98}}], "zero_point_energy_meV_per_atom": 79.3, "vibrational_free_energy_meV_per_atom": {"50 K": 79, "100 K": 78, "200 K": 72, "298 K": 60, "600 K": -12, "1000 K": -160}, "vibrational_entropy_J_per_K_mol_atoms": {"50 K": 0.5, "100 K": 2.8, "200 K": 9.1, "298 K": 15.2, "600 K": 29.4, "1000 K": 41.4}, "isochoric_heat_capacity_J_per_K_mol_atoms": {"50 K": 1.5, "100 K": 5.7, "200 K": 12.9, "298 K": 17.4, "600 K": 22.5, "1000 K": 24.0}, "isochoric_specific_heat_at_298_K_J_per_g_K": 0.24, "mean_on_site_force_constant_N_per_m": {"Re": 620, "O": 294}, "rms_displacement_along_one_axis_at_298_K_Å": {"Re": 0.039, "O": 0.06}, "rms_displacement_along_one_axis_at_0_K_Å": {"Re": 0.022, "O": 0.048}, "rms_displacement_by_axis_at_298_K_Å": {"Re": {"a": 0.04, "b": 0.039, "c": 0.039}, "O": {"a": 0.063, "b": 0.061, "c": 0.057}}}, "measured": ["Measured: Debye temperature 560 K (by low-temperature heat capacity, on a single crystal).", "Measured on ReO2 (phase not stated): heat capacity 13.527 cal/(mol K) (298 K).", "Measured: standard entropy 47.8 J/(mol K), or 15.9 J/(K·mol of atoms) (orthorhombic, 298 K).", "Measured: standard entropy 47.8 J/(mol K) (orthorhombic, 298 K)."], "structure": {"cell": {"a": 4.831, "b": 5.659, "c": 4.564}, "sites": [["Re", "4c", 0, 0.1069, 0.25], ["O", "8d", 0.2584, 0.1396, 0.5907]], "relaxed_in": "r²SCAN", "starting_structure": "a measured one from the Crystallography Open Database"}, "ground_state": {"method": "r²SCAN", "program": "dft", "energy_above_hull_meV_per_atom": 0, "magnetic_order": "antiferromagnetic"}, "notes_on_the_results": {"notes": ["With so small a gap the electrons are smeared by 0.15 eV, as a metal's are, which can put some of them across it.", "The band gap in r²SCAN is too small for Born charges, so the LO–TO splitting is left out near Γ, and the top of each band of modes may be too low. So may the highest frequency, and any gap between the bands may be too wide or not be real.", "The zone's boundary is listed only where a wave doubles the cell. The softest mode there has 91% of its kinetic energy on Re. Re moves furthest.", "The forces are those of its calculated antiferromagnetic order at 0 K.", "The remaining notes are on the crystal's structure and ground state.", "Without a U, the gap in r²SCAN of a compound with moments on an open d shell can be several times too narrow."]}, "run_times": {"this_property": ["r²SCAN single point, 64 runs (spin-polarised): from 36 s (12 atoms, 1,024 k-points) to 13 min (48 atoms, 256 k-points) on 16 vCPUs, summing to 4.6 h.", "phonopy, phonon spectrum and thermal properties from given force constants (12 atoms): 2 s on 4 vCPUs (AMD EPYC).", "phonopy, phonon density of states from given force constants (12 atoms): 1 s on 4 vCPUs (AMD EPYC).", "phonopy, phonon dispersion from given force constants (12 atoms): 1 s on 4 vCPUs (AMD EPYC).", "Together these used 74 vCPU-hours."]}}